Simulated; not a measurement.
{"material": "amorphous Ni₆₀Fe₃₄Cu₆", "nominal_atomic_percent": {"Cu": 6.0, "Fe": 34.0, "Ni": 60.0}, "how_its_cells_were_made": "The learned potential PET-OMat-S 1.0 cooled 6 melts of about 100 atoms (starting temperature 1600 to 1900 K) at 41 to 130 K/ps, with its pressure corrected to DFT's, to 45% of their starting temperature, and then to 300 K in a few ps. VASP, in r²SCAN at one k-point, with collinear spin from a ferromagnetic start, then relaxed each glass's atoms and volume at 0 K. So fast a quench leaves more disorder than a real glass has, and the composition may really crystallise or unmix.", "cell": "Number 3 of 4. One cell's values scatter about the glass's.", "atoms_in_the_cell": {"Cu": 6, "Fe": 34, "Ni": 60}, "structure": {"method": "A learned potential's quench, relaxed in r²SCAN by VASP.", "cubic_cell_side_angstrom": 10.416, "positions_angstrom": {"Cu": [[4.47, 6.32, 6.01], [5.99, 2.9, 10.31], [3.48, 2.48, 0.92], [9.92, 9.03, 7.65], [0.6, 8.06, 5.83], [8.25, 2.08, 2.26]], "Fe": [[5.57, 4.18, 5.87], [3.38, 3.85, 2.86], [7.3, 2.48, 6.34], [4.44, 7.46, 3.88], [9.03, 4.6, 5.24], [6.93, 8.15, 3.73], [9.82, 7.11, 2.75], [9.88, 1.77, 0.22], [6.91, 6.28, 5.59], [1.18, 1.7, 5.23], [6.57, 9.03, 7.93], [5.25, 7.34, 10.2], [10.38, 0.98, 8.37], [7.58, 0.79, 4.37], [6.71, 5.28, 9.94], [10.11, 3.78, 8.6], [4.46, 1.1, 9.62], [3.55, 6.5, 1.91], [0.12, 1.08, 2.9], [4.0, 10.06, 7.39], [9.48, 4.22, 2.59], [4.76, 4.64, 0.99], [4.6, 2.09, 7.04], [5.25, 10.17, 3.92], [5.59, 2.22, 2.34], [1.88, 0.59, 1.0], [2.18, 6.54, 6.96], [2.03, 2.32, 7.47], [1.33, 5.33, 2.48], [1.2, 4.17, 6.22], [7.58, 8.31, 1.47], [1.26, 9.79, 4.3], [2.75, 7.0, 9.68], [5.36, 5.05, 3.63]], "Ni": [[2.8, 8.67, 1.04], [6.34, 1.01, 8.44], [1.18, 2.93, 1.68], [0.13, 4.83, 0.38], [2.71, 1.53, 3.15], [9.2, 10.21, 1.29], [7.49, 7.61, 9.59], [4.36, 0.31, 1.45], [1.72, 4.91, 8.62], [1.07, 3.57, 3.95], [7.99, 4.66, 7.34], [8.48, 3.69, 0.16], [1.46, 2.69, 9.79], [3.04, 8.49, 5.65], [8.27, 0.47, 7.17], [5.94, 3.75, 8.13], [8.99, 7.17, 5.0], [3.44, 0.59, 5.32], [7.84, 9.04, 5.78], [3.2, 9.48, 3.19], [7.49, 1.22, 0.23], [7.2, 3.47, 4.08], [1.88, 7.5, 3.5], [0.58, 9.56, 9.96], [1.16, 7.01, 0.98], [4.25, 7.71, 7.88], [9.76, 2.55, 6.68], [9.09, 9.28, 3.55], [2.03, 8.68, 8.14], [0.71, 9.13, 2.09], [6.01, 0.33, 6.14], [6.19, 9.69, 10.32], [2.86, 5.42, 4.52], [8.51, 9.92, 9.4], [6.18, 6.33, 7.86], [10.22, 5.87, 7.07], [9.33, 2.39, 4.43], [1.51, 10.35, 6.69], [5.28, 2.09, 4.6], [2.53, 4.75, 0.43], [6.94, 4.19, 1.83], [2.3, 0.53, 8.99], [3.49, 4.41, 7.04], [8.3, 7.25, 7.36], [8.96, 5.77, 9.2], [9.77, 0.18, 5.45], [6.87, 10.41, 2.23], [3.19, 3.03, 5.16], [5.15, 8.61, 1.89], [8.22, 2.39, 8.63], [6.11, 6.44, 1.85], [9.55, 7.95, 0.34], [5.5, 8.45, 5.81], [8.45, 5.98, 1.1], [3.69, 3.22, 9.08], [3.97, 9.26, 9.63], [0.5, 7.11, 9.01], [7.8, 5.79, 3.42], [0.52, 5.88, 4.68], [4.29, 5.44, 9.04]]}}, "density": {"method": "The volume that VASP's r²SCAN gave after the learned potential's quench.", "known_error": "Against 31 measured amorphous metals it was 3% high on average, and its root-mean-square error in a change was 9%.", "g_per_cm3": 8.53}}